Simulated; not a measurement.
{"formula": "HfTiCo2Sb2", "space_group": "Pm", "property": "spin–orbit splittings at the band edges", "method": {"name": "r²SCAN with spin–orbit coupling", "program": "dft", "known_error": "In our tests on 11 semiconductors with no atom heavier than tellurium, r²SCAN's split-off energies were typically 5% under the measured ones (in Carrier and Wei, arXiv:cond-mat/0403409), while its gaps are usually too narrow, and its spin splittings have had only one test against measurement (Sakano et al., arXiv:1205.3005)."}, "notes": ["The bands, and so the gap, were made self-consistent with spin–orbit coupling, with no atom moved.", "Coordinates of k are in the reciprocal axes of the conventional cell.", "The remaining notes are on the crystal's structure and ground state.", "r²SCAN puts the magnetic metals Cr, Fe and Co too low in energy beside many of their compounds, so one that has been made can seem unstable, most of all where that element is among its competing phases.", "The gap in r²SCAN is typically 20 to 30% too narrow, by our tests."], "values": {"r²SCAN_gap_without_the_coupling_eV": 1.23, "r²SCAN_gap_with_the_coupling_eV": 1.22, "valence_top_at": "zone-boundary point k = (0, 0.5, 0)", "conduction_bottom_at": "zone-boundary point k = (0, 0.5, 0.5)", "valence_spin_splitting_meV": 0, "valence_spin_splitting_coefficient_α_eV_Å": 0.08, "conduction_spin_splitting_meV": 0, "conduction_spin_splitting_coefficient_α_eV_Å": 0.06}, "structure": {"cell": {"a": 8.407, "b": 4.205, "c": 12.608, "beta": 109.46}, "sites": [["Hf", "1a", 0, 0, 0], ["Hf", "1a", 0.2498, 0, 0.4984], ["Hf", "1a", 0.502, 0, 0.0013], ["Hf", "1b", 0.1242, 0.5, 0.7482], ["Ti", "1a", 0.7509, 0, 0.5003], ["Ti", "1b", 0.376, 0.5, 0.2514], ["Ti", "1b", 0.6269, 0.5, 0.7504], ["Ti", "1b", 0.8761, 0.5, 0.2501], ["Co", "1a", 0.0563, 0, 0.6211], ["Co", "1a", 0.3161, 0, 0.1292], ["Co", "1a", 0.5669, 0, 0.625], ["Co", "1a", 0.8148, 0, 0.1298], ["Co", "1b", 0.1873, 0.5, 0.3711], ["Co", "1b", 0.4418, 0.5, 0.873], ["Co", "1b", 0.687, 0.5, 0.3752], ["Co", "1b", 0.9326, 0.5, 0.8732], ["Sb", "1a", 0.1258, 0, 0.2498], ["Sb", "1a", 0.3797, 0, 0.7485], ["Sb", "1a", 0.6273, 0, 0.254], ["Sb", "1a", 0.8704, 0, 0.7476], ["Sb", "1b", 0.2521, 0.5, 0.0025], ["Sb", "1b", 0.505, 0.5, 0.5001], ["Sb", "1b", 0.7515, 0.5, 0.0019], ["Sb", "1b", 0.9942, 0.5, 0.4957]], "relaxed_in": "r²SCAN", "starting_structure": "a calculated one from the Open Quantum Materials Database"}, "ground_state": {"method": "r²SCAN", "program": "dft", "energy_above_hull_meV_per_atom": 9, "magnetic_order": "none"}, "notes_on_the_results": {"notes": ["Without the coupling, neither edge is a threefold level that lies clear of the other bands, so no split-off energy is given.", "Spins at the valence edge: the band's two branches lie within 1 meV of each other. Near the zone-boundary point k = (0, 0.5, 0) they part by 2αk, with a linear coefficient α of 0.08 eV Å along [0 1 0], under 0.05 roughly along [1 0 0], and next to nothing at right angles to both. The spins circle round the point at right angles to k, in Rashba's pattern. Their component along any one axis makes up at most 58% of their squared length, with each direction of k weighted by its splitting squared. Rashba's pattern makes up 98% of the spins' squared length, with the same weights.", "Spins at the conduction edge: the band's two branches lie within 1 meV of each other. Near the zone-boundary point k = (0, 0.5, 0.5) they part by 2αk, with a linear coefficient α of 0.06 eV Å across [1 0 2] and next to nothing along it. The spins circle round the point at right angles to k, in Rashba's pattern. Their component along any one axis makes up at most 53% of their squared length, with each direction of k weighted by its splitting squared. Rashba's pattern makes up 100% of the spins' squared length, with the same weights."]}, "run_times": {"this_property": ["r²SCAN+SOC single point with band energies (24 atoms, 24 k-points, with a search for the band edges over many further k-points): 6.3 min on 16 vCPUs (Intel Xeon)."]}}